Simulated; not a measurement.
{"formula": "MgPd4Pt4", "space_group": "I4/mmm", "property": "Bader charges", "method": {"name": "r²SCAN, with Bader's analysis of the density", "program": "our DFT code", "known_error": "In our tests on over 100 crystals, our DFT code's and VASP's mean charges of an element differed by 0.01 e in the median, and by about 0.3 e at most, in perchlorates, where our DFT code's match a calculation with all the electrons."}, "notes": ["A Bader charge is not an oxidation state: in a salt it's usually smaller, and in an alloy it also counts how the atoms share the space.", "Our own script averages the atoms' charges, and gives any maximum of the density on a bond between two like atoms of a non-metal or metalloid to those atoms.", "Electrons between the atoms, as in an electride, count as an atom's unless the density has a maximum there.", "The values leave out spin–orbit coupling."], "values": {"mean_charges_e": {"Mg": 1.64, "Pd": -0.13, "Pt": -0.28}, "mean_basin_volumes_Å3": {"Mg": 5.1, "Pd": 15.6, "Pt": 17.1}}, "structure": {"cell": {"a": 8.411, "c": 3.838}, "sites": [["Mg", "2a", 0, 0, 0], ["Pd", "8h", 0.3345, 0.3345, 0], ["Pt", "8i", 0.3324, 0, 0]], "relaxed_in": "r²SCAN", "starting_structure": "a calculated one from the Alexandria database"}, "ground_state": {"method": "r²SCAN", "program": "our DFT code", "energy_above_hull_meV_per_atom": 25, "magnetic_order": "none"}, "run_times": {"this_property": ["Our DFT code, r²SCAN single point with Bader charges (9 atoms, 648 k-points): 29 s on 4 vCPUs (AMD EPYC)."]}}